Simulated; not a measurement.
{"formula": "IrH2Br6", "space_group": "C2/c", "property": "relaxed structure and formation energy", "method": {"name": "r²SCAN+rVV10", "program": "Our DFT code, and our DFT code for spin–orbit coupling, in r²SCAN's locally collinear form", "known_error": "On molecular and organic crystals with hydrogen in our tests, none with a Hubbard U, it put 14 formation energies 0.1 eV per atom below their measured enthalpies, and made volumes 5% too small, on average. Its competing phases and elements may have used any of our builds. Put on one zero, their energies agreed within 0.13 meV per atom in nine of ten, but about one magnetic run in fifty ended in another state."}, "notes": ["The values with spin–orbit coupling rest on a further run, with no atom moved and the spins started along c. All the others leave it out. In our tests on six compounds, our DFT code and VASP differed by 0.01 eV per atom on average in the coupling's effect on the formation energy.", "The hull is built from a list of measured and predicted phases of these elements, in the same method. Most of those were relaxed by a learned potential and then loosely by DFT, which in a few left the potential's cell as it was.", "In our tests the cohesive energies of 22 transition metals missed by 0.4 eV per atom on average, and a compound carries its elements' errors in proportion.", "The formation energy leaves out zero-point energy, which matters with so much hydrogen.", "A label such as Br1 counts that element's sites, in the structure's order.", "The formation energy is relative to fcc Ir, H₂ molecules and solid Br₂.", "Our list of phases has no other structure of this formula, so none was compared.", "Its two gaps alone don't show whether spin–orbit coupling has inverted the bands.", "Without a U, the gap in r²SCAN+rVV10 of a compound with moments on an open d shell can be several times too narrow.", "The magnetic orders were compared without spin–orbit coupling, which is strong on Ir, and can change which is lowest.", "r²SCAN+rVV10 can choose the wrong magnetic order, or give one to a crystal that really has none."], "caution": "Some of these results are doubtful; see the notes after them.", "values": {"formation_energy_eV_per_atom": -0.242, "energy_above_hull_meV_per_atom": 46, "cohesive_energy_eV_per_atom": 2.59, "band_gap_eV": 0.14, "gap_is_direct": true, "least_direct_gap_eV": 0.14, "density_g_per_cm3": 4.89, "volume_Å3_per_atom": 25.41, "magnetic_order": "antiferromagnetic", "kind_of_order_is_decided_in_this_method": true, "net_moment_μB_per_formula_unit": 0.0, "formation_energy_with_spin_orbit_eV_per_atom": -0.255, "band_gap_with_spin_orbit_eV": 0.3, "dimensions_of_bonding": 1, "is_polar": false, "nearest_neighbours_Å": {"H–Br": 1.45, "Ir–Br": 2.42}, "neighbours": {"Ir": "6 Br (2 at 2.42, 2 at 2.50 and 2 at 2.52 Å) [IrBr₆ octahedron, angles 85 to 93°]", "H": "1 Br at 1.45 Å, facing 1 Br at 2.40 Å (Br–H···Br 170°)", "Br1": "2 Ir at 2.50 and 2.52 Å (95° apart)", "Br2": "1 Ir at 2.42 Å", "Br3": "1 H at 1.45 Å"}, "shortest_distances_of_other_pairs_Å": {"Ir–Ir": 3.69}, "lowest_mixture_of_other_formulas": [{"formula": "HBr", "space_group": "Cmc2_1", "share_of_atoms": 0.444, "formation_energy_eV_per_atom": -0.264, "structure_is_from": "the Materials Project"}, {"formula": "IrBr3", "space_group": "C2/m", "share_of_atoms": 0.444, "formation_energy_eV_per_atom": -0.386, "structure_is_from": "the Materials Project"}, {"formula": "Br2", "share_of_atoms": 0.111}], "energy_above_that_mixture_meV_per_atom": 46}, "structure": {"cell": {"a": 13.949, "b": 11.341, "c": 6.353, "beta": 114.44}, "sites": [["Ir", "4e", 0, 0.0832, 0.25], ["H", "8f", 0.1225, 0.4797, 0.8551], ["Br", "8f", 0.1066, 0.0781, 1.0169], ["Br", "8f", 0.117, 0.2293, 0.5051], ["Br", "8f", 0.1346, 0.4051, 0.0493]], "relaxed_in": "r²SCAN+rVV10", "before_relaxation": {"source": "a calculated one from the Alexandria database", "space_group": "C2/c", "cell": {"a": 15.171, "b": 13.125, "c": 6.308, "beta": 101.37}, "sites": [["Ir", "4e", 0, 0.0752, 0.25], ["H", "8f", 0.1309, 0.4782, 0.826], ["Br", "8f", 0.0929, 0.0653, 0.9643], ["Br", "8f", 0.1012, 0.2029, 0.4471], ["Br", "8f", 0.1324, 0.4094, 0.0079]]}}, "notes_on_the_results": {"notes": ["DFT reaches this structure both by itself and after a learned potential has taken the relaxation's first steps. No distortion of lower symmetry was looked for, except any that an order of spins or orbitals brings, so the crystal may be unstable against one.", "The crystal's relaxation moved far from the starting structure.", "Through its 6 Br, Ir shares edges with 2 Ir.", "The strongest bonds, judged by their lengths, form chains and separate HBr groups, and the shortest contact between those is H–Br at 2.40 Å. That joins two of one kind of part, and not parts of different kinds. Between atoms other than H it is Br–Br at 3.61 Å.", "The band gap is direct, at the zone-boundary point k = (1, 0, 0). Here k is in the reciprocal axes of the conventional cell.", "Spin–orbit coupling takes its largest spin moment from 0.45 to 0.16 μB.", "The two runs' gaps are 0.30 eV with the coupling and 0.15 eV without it. The gap with the coupling is given as it stands, so its difference from the ground state's own gap includes the change of PAW data. The spins' common axis was held where it started, and another may be lower in energy.", "With spin–orbit coupling, Ir's spin density can point many ways within each atom, and r²SCAN has no unique form for that. The run with it takes the locally collinear form, which follows the spin's direction at each point. The gap and Ir's spin can depend strongly on that choice, and on the code. The projected form, which is our DFT code's default and takes only the spin along one axis, tends to give narrower gaps, and the multicollinear form wider ones. None is known to be the most accurate. We haven't tested this form's energies or densities of states against another code."]}, "run_times": {"relaxation_and_ground_state": ["The learned potential PET-MAD, first guess at the structure, which DFT may not use (18 atoms): 18 s on 4 vCPUs (AMD EPYC).", "Our DFT code, r²SCAN+rVV10 single point, 21 runs: from 7 s (18 atoms, 75 k-points, spin-polarised, light settings) to 66 s (36 atoms, 48 k-points, spin-polarised, light settings) on 16 vCPUs, summing to 8.8 min.", "Our DFT code, r²SCAN+rVV10 relaxation, 5 runs (18 atoms, spin-polarised): from 13 s (36 k-points, 2 steps) to 82 s (90 k-points, 9 steps) on 16 vCPUs (Intel Xeon), summing to 4.0 min.", "Our DFT code, r²SCAN+rVV10 single point with band energies, 2 runs (18 atoms, 96 k-points, spin-polarised): 25 s (bands at 5 k-points) and 50 s (bands at 105 k-points) on 16 vCPUs (Intel Xeon).", "Our DFT code, r²SCAN+rVV10 single point with band energies (18 atoms, 30 k-points, bands at 11 k-points, spin-polarised): 28 s on 16 vCPUs (Intel Xeon).", "Our DFT code, r²SCAN+rVV10+SOC single point with band energies (18 atoms, 30 k-points, bands at 11 k-points, with a search for the band edges over many further k-points): 3.0 min on 16 vCPUs (Intel Xeon).", "Together these used 4.7 vCPU-hours."]}}